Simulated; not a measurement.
{"formula": "CaLaZnSi3", "space_group": "Fmmm", "property": "electric field gradients and quadrupole couplings", "method": {"name": "r²SCAN", "program": "dft", "known_error": "In our tests on 74 crystals, 83 quadrupole couplings of various elements lay typically 10% from the measured ones, and within 25% four times in five, though small ones can be far off."}, "notes": ["The gradients are for atoms at rest. Vzz is the tensor's principal value of largest size. A coupling is the size of eQVzz/h, for the isotope's tabulated quadrupole moment Q (Stone, IAEA, INDC(NDS)-0833, 2021). A site's number counts its element's sites in the structure's order."], "caution": "Some of these results are doubtful; see the notes after them.", "structure": {"cell": {"a": 8.133, "b": 8.844, "c": 14.219}, "sites": [["Ca", "8f", 0.25, 0.25, 0.25], ["La", "8h", 0, 0.2439, 0], ["Zn", "8i", 0, 0, 0.3311], ["Si", "8i", 0, 0, 0.1658], ["Si", "16n", 0.2478, 0, 0.4169]], "relaxed_in": "r²SCAN", "starting_structure": "a guess, made by putting other elements into another crystal's structure, and relaxing or resizing it with learned potentials"}, "values": {"sites": {"Ca": {"Vzz_1e21_V_per_m2": 0.77, "asymmetry": 0.14, "isotope": "43Ca", "quadrupole_coupling_size_MHz": 0.758, "highest_NQR_line_MHz": 0.162}, "La": {"Vzz_1e21_V_per_m2": 1.77, "asymmetry": 0.5, "Vzz_axis": "along b", "isotope": "139La", "quadrupole_coupling_size_MHz": 8.82, "highest_NQR_line_MHz": 1.84}, "Zn": {"Vzz_1e21_V_per_m2": 3.2, "asymmetry": 0.32, "isotope": "67Zn", "quadrupole_coupling_size_MHz": 9.44, "highest_NQR_line_MHz": 2.78}, "Si1": {"Vzz_1e21_V_per_m2": 2.27, "asymmetry": 0.43}, "Si2": {"Vzz_1e21_V_per_m2": 2.43, "asymmetry": 0.63}}}, "ground_state": {"method": "r²SCAN", "program": "dft", "energy_above_hull_meV_per_atom": 4, "magnetic_order": "none"}, "notes_on_the_results": {"notes": ["At Ca, Zn, Si1 and Si2, a coarser mesh of k-points may change the gradient by up to a quarter, or by 0.04 × 10²¹ V/m² where it is small."]}, "run_times": {"this_property": ["r²SCAN single point with electric field gradients, 2 runs (12 atoms): 9 s (360 k-points) and 13 s (768 k-points) on 16 vCPUs (AMD EPYC)."]}}